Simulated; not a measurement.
{"formula": "RhPdZnSn", "space_group": "I-4m2", "property": "plasma frequency and Fermi velocity", "method": {"name": "r²SCAN", "program": "The DFT code and BoltzTraP2 26.3.1", "known_error": "In our tests on 28 metals, its plasma frequencies missed the measured ones by 13% in the median and were mostly too high, most of all in the magnets Fe and FeSn, at 1.7 and 2.6 times the measured."}, "notes": ["BoltzTraP2 interpolated the bands from 301 irreducible k-points. The sums over the Fermi surface are at 300 K, without spin–orbit coupling. The plasma frequency is Drude's, unscreened. All electrons are taken to have one mean free path λ, which isn't calculated. Correlations that make electrons heavier are left out."], "structure": {"cell": {"a": 4.184, "c": 7.045}, "sites": [["Rh", "2a", 0, 0, 0], ["Pd", "2b", 0, 0, 0.5], ["Zn", "2c", 0, 0.5, 0.25], ["Sn", "2d", 0, 0.5, 0.75]], "relaxed_in": "r²SCAN", "starting_structure": "a calculated one from the Alexandria database"}, "values": {"plasma_frequency_eV": 6.43, "rms_fermi_velocity_1e5_m_per_s": 8.08, "resistivity_times_mean_free_path_1e-16_ohm_m2": 10.8, "lowest_plasma_frequency_eV": 5.42, "highest_plasma_frequency_eV": 8.08, "resistivity_times_mean_free_path_along_best_axis_1e-16_ohm_m2": 7.28, "resistivity_times_mean_free_path_along_worst_axis_1e-16_ohm_m2": 14.3}, "ground_state": {"method": "r²SCAN", "program": "dft", "energy_above_hull_meV_per_atom": 80, "magnetic_order": "none"}, "notes_on_the_results": {"notes": ["The plasma frequency is 5.42 eV in the ab plane and 8.08 along c, with a root mean square of 6.43. On their own k-mesh, these sums have 0.37 states per eV and atom at the Fermi level.", "The resistivity times λ is 14.3 × 10⁻¹⁶ Ω m² in the ab plane and 7.28 along c, with a harmonic mean of 10.8."]}, "run_times": {"this_property": ["r²SCAN single point with band energies, 3 runs (4 atoms, 800 k-points): from 12 s (bands at 114 k-points) to 18 s (bands at 320 k-points) on 4 vCPUs (AMD EPYC), summing to 48 s.", "BoltzTraP2, band interpolation and Boltzmann transport, 2 runs (4 atoms, 3 bands): 9 s (114 irreducible k-points) and 9 s (301 irreducible k-points) on 4 vCPUs (AMD EPYC).", "Together these used 4.4 vCPU-minutes."]}}